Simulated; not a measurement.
{"formula": "MnPd6Au3", "space_group": "Pbam", "property": "magnetic ground state among collinear orders", "method": {"name": "r²SCAN", "program": "dft", "known_error": "On metals of V to Ni other than oxides and halides in our tests, it told rightly whether a magnet has a net moment or is an antiferromagnet in 82 of 96, made strong magnets' net moments 14% too large on average, and gave moments to 13 of 22 that have no magnetic order. Its competing phases and elements may have used any of our builds. Put on one zero, their energies agreed within 0.13 meV per atom in nine of ten, but about one magnetic run in fifty ended in another state."}, "notes": ["The moments are spins alone, and a site's is that within a sphere whose radius is about 0.4 of its atom's shortest bond.", "The values with spin–orbit coupling rest on a further run, with no atom moved and the spins started along c. All the others leave it out.", "Plain r²SCAN's moments in the antiferromagnetic metals that we tested were about right where the measured ones are large, but 1 to 2 μB too high where those are about 2 μB or less. Plain r²SCAN also gives moments, small or large, to many metals that have no magnetic order."], "caution": "Some of these results are doubtful; see the notes after them.", "values": {"magnetic_order": "antiferromagnetic", "kind_of_order_is_decided_in_this_method": true, "net_moment_μB_per_formula_unit": 0.0, "site_moments_μB": {"Mn": [4.19, -4.19]}, "with_spin_orbit": {"sizes_of_spin_moments_μB": {"Mn": 4.19}}, "without_it_on_the_same_k_points": {"sizes_of_spin_moments_μB": {"Mn": 4.2}}, "list_of_orders": [{"order": "spins opposed in all of the Mn–Mn pairs at 2.90 Å, none at 4.79 Å and half at 11.59 Å", "energy_meV_per_magnetic_atom": -72}, {"order": "the ground state's order (spins opposed in all of the Mn–Mn pairs at 2.90 Å, none at 4.79 Å and none at 11.59 Å)", "energy_meV_per_magnetic_atom": -71}, {"order": "spins opposed in all of the Mn–Mn pairs at 2.90 Å, none at 4.79 Å and all at 11.59 Å", "energy_meV_per_magnetic_atom": -67}, {"order": "spins opposed in all of the Mn–Mn pairs at 2.90 Å, all at 4.79 Å and half at 11.59 Å", "energy_meV_per_magnetic_atom": -42}, {"order": "parallel spins", "energy_meV_per_magnetic_atom": 0}]}, "structure": {"cell": {"a": 4.802, "b": 22.787, "c": 2.873}, "sites": [["Mn", "2a", 0, 0, 0], ["Pd", "4g", 0.1571, 0.4024, 0], ["Pd", "4g", 0.1888, 0.6975, 0], ["Pd", "4h", 0.1509, 0.0956, 0.5], ["Au", "2d", 0, 0.5, 0.5], ["Au", "4h", 0.1885, 0.8018, 0.5]], "relaxed_in": "r²SCAN", "starting_structure": "a calculated one from the Alexandria database"}, "ground_state": {"method": "r²SCAN", "program": "dft", "energy_above_hull_meV_per_atom": 46}, "notes_on_the_results": {"notes": ["By their coarse meshes of k-points, the list's energies can be several meV off.", "Spins are opposed in all of the Mn–Mn pairs at 2.87 Å. The spins form alternating (001) layers, 2.9 Å apart.", "This is the lowest state found from ten collinear starts. The list's distances and energies, per Mn, are from rougher runs with fewer k-points, on the structure relaxed from parallel spins. With the two compared states relaxed and with the full k-points, this state lies 73 meV per Mn below parallel spins. The order that is lowest in the list ends 0.9 meV per Mn above this one. The list leaves out further states, from −37 up."]}}